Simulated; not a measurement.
{"material": "amorphous SiO₂/largely crystalline HfO₂ with an oxide layer of Th, at 10.9×10¹⁴ cations/cm²", "family": "thinner and thicker dipole layers between amorphous silica and largely crystalline hafnia", "design": {"dopant": "Th", "codopant": null, "share": 50, "cations": 12}, "added_cations_1e14_per_cm2": {"Th": 10.88}, "method": "Learned potentials made this structure. NEP89 quenched the two films, and PET-MAD relaxed them, and then, with every mass set to 25 u, melted the middle of the stack at 5000 K, held it at 3200 K for 4.5 ps, cooled it to 1400 K in 9 ps and then to 100 K, and relaxed it. r²SCAN at 500 eV (PAW, Γ point, dipole correction) then relaxed it for up to 12 steps, towards 0.12 eV/Å. Atoms tagged 0 stayed where the potentials put them, and those tagged 2 moved as one body. The undoped stacks' and crystalline oxides' values were calculated beforehand in the DFT code, with the same PAW files. A threshold shift is the vacuum step of a blank, which is the same stack with a layer of HfO₂, less this stack's. The blank's layer has as many cations as this one. What HSE06 adds to the blank is taken from a blank with eight. No cell was tested for whether bonds still join the silica to the hafnia.", "check_against_measurements": "At this dose the method failed its check. With La, Al and Y, mean shifts from the blank were 0.37 V off, where predicting no shift gives 0.29, though the three came out in the measured order. From the stack with no layer, which wasn't the check's zero, they were 0.20 V off. The measured values were interpolated or scaled from other doses, and the other elements and quantities are unchecked at this one. No measured shift was compared for Th.", "limits": "There is no silicon channel, gate metal or fixed charge, and the layer was put at the interface by hand. The potentials have no explicit long-range electrostatics. PET-MAD's energies favour large dipoles more than r²SCAN's do, so it probably exaggerates differences between layers. The slab's free faces can set its gap. The melt's height is fixed by an assumed volume for each oxide, which the added thickness mostly repeats.", "note": "This is one small glass. Its step scatters from glass to glass by 0.6 to 1.2 V, depending on the layer, so only the mean of many is a prediction. A state's shares are as the DFT code divides it among the atoms, and another division would give other shares.", "zero_of_the_shifts": "The blank only adds HfO₂ to HfO₂, which should shift nothing, yet its vacuum step lies 0.41 ± 0.05 V from that of the stack with no layer, for an unknown cause. So the zero of these shifts is unsure by about that much, and those from the blank were mostly more negative than the measured ones.", "threshold_shift_of_all_cells_V": {"mean": -0.515, "standard_error": 0.069, "cells": 127, "mean_from_the_stack_with_no_layer": -0.105}, "r2SCAN": {"vacuum_step_hafnia_less_silica_eV": -2.283, "slab_gap_eV": 4.045, "highest_filled_state_shares": {"Si": 0.03, "O": 0.94, "Hf": 0.0, "Th": 0.03}, "lowest_empty_state_shares": {"Si": 0.0, "O": 0.49, "Hf": 0.2, "Th": 0.31}, "threshold_shift_V": 0.46, "largest_force_left_eV_per_angstrom": 0.101, "dopants": {"Th": {"effective_coordination_number": 6.16, "oxygen_bond_angstrom": 2.362, "share_of_its_oxygens_on_Si": 0.39, "share_of_its_oxygens_on_Hf": 0.45}}, "Si_O_Si_bridges": 40, "oxygens_on_one_Si": 16, "O_O_bonds": 0}, "structure_from_the_learned_potentials": {"cell_angstrom": [10.5, 10.5, 31.0], "elements": "Si Si Si O O O O O Si O O O O O O O O O Si O Si O O O Si O O O O O Si O Si O O Si Si O Si Si Si O O O Si O O O Si O O Si O Si Si O O O O O O O O Si O O O Si Si O Si Si Hf O O Hf Hf O Hf O O O O O O Hf O Hf O Hf Hf O O Hf Hf O O O O Hf O O Hf O O O O Hf Hf Hf O Hf O O O O O Hf O O O O O Hf O Hf Hf O Hf O O O Hf O Hf O O O O O Hf O O O O Th Th O Th O Th O O O O O O O O O O O Th O Th O O O Th O Th Th O Th O O O Th O Th", "tags": "101000110010010110110100101010110101100011110110011011010001100101011000122122212221121222221212122211121121112211112121112121221111222221211121111111111111111111111111111111111111", "positions_angstrom": [[5.189, 9.498, 10.584], [5.356, 6.507, 5.752], [5.474, 1.702, 9.102], [4.18, 5.397, 5.592], [1.628, 4.806, 5.52], [1.114, 8.47, 7.687], [4.09, 5.154, 10.031], [5.26, 4.284, 12.252], [8.049, 5.33, 5.964], [6.78, 2.412, 8.417], [1.221, 3.07, 14.787], [6.089, 2.103, 5.9], [2.906, 4.525, 7.816], [4.319, 0.866, 13.999], [0.042, 10.028, 5.888], [0.005, 4.618, 11.801], [3.844, 3.974, 14.518], [6.75, 5.894, 5.159], [2.887, 5.593, 9.034], [5.783, 9.633, 12.067], [1.043, 8.726, 6.094], [5.5, 8.174, 9.656], [2.514, 9.02, 5.535], [9.442, 9.755, 8.221], [0.592, 1.656, 9.43], [4.476, 9.098, 7.439], [3.552, 9.52, 10.587], [7.927, 3.803, 6.473], [2.917, 0.423, 16.199], [8.487, 1.21, 6.67], [0.258, 4.593, 10.226], [1.892, 0.904, 10.066], [0.017, 8.71, 8.844], [1.48, 5.646, 9.852], [3.513, 2.834, 5.879], [3.791, 10.24, 14.977], [1.875, 8.498, 13.366], [0.571, 7.324, 5.434], [4.574, 1.642, 6.252], [4.758, 7.742, 8.273], [4.202, 3.917, 11.068], [3.154, 8.862, 14.345], [5.826, 0.309, 9.828], [1.693, 9.814, 12.405], [0.358, 5.767, 5.873], [0.801, 3.22, 9.598], [0.853, 9.059, 10.159], [5.62, 6.753, 7.335], [9.351, 6.058, 8.399], [2.789, 3.722, 11.786], [9.306, 4.92, 9.529], [4.083, 9.208, 5.858], [4.82, 2.62, 10.281], [10.363, 2.208, 14.618], [9.804, 0.37, 7.092], [9.611, 7.431, 9.189], [4.896, 7.964, 5.133], [0.142, 5.61, 7.494], [4.504, 1.344, 7.857], [8.74, 10.294, 12.516], [9.17, 3.102, 15.262], [0.369, 1.413, 7.797], [4.37, 0.25, 5.434], [5.283, 4.377, 13.88], [9.456, 5.36, 5.138], [0.653, 8.391, 14.46], [3.315, 7.041, 8.439], [2.029, 9.962, 10.802], [9.223, 1.241, 11.892], [8.207, 6.273, 7.285], [3.06, 4.377, 6.192], [7.349, 2.369, 6.881], [4.537, 5.09, 21.744], [9.963, 5.142, 25.81], [6.466, 7.948, 25.866], [8.241, 5.125, 21.702], [1.217, 9.1, 25.435], [9.965, 10.391, 25.812], [8.214, 3.849, 25.439], [1.231, 3.528, 19.904], [1.215, 7.63, 24.044], [1.213, 5.105, 23.852], [2.964, 5.142, 25.806], [5.114, 8.3, 18.243], [6.476, 6.311, 17.121], [2.965, 1.266, 24.336], [4.085, 5.203, 17.283], [8.217, 9.098, 25.439], [6.462, 2.699, 25.867], [6.464, 1.262, 24.341], [1.214, 3.85, 25.434], [8.212, 2.378, 24.053], [7.245, 3.895, 20.52], [2.966, 6.516, 24.336], [6.458, 2.057, 20.49], [4.723, 10.355, 23.854], [10.065, 8.654, 16.881], [2.966, 7.952, 25.862], [4.72, 5.106, 23.854], [4.715, 3.849, 25.437], [10.018, 9.004, 22.111], [0.981, 6.156, 20.043], [10.036, 7.648, 20.65], [8.216, 7.629, 24.05], [4.982, 9.46, 15.81], [7.54, 0.61, 14.947], [8.214, 5.102, 23.856], [0.627, 6.805, 16.159], [10.24, 4.968, 18.759], [3.0, 2.325, 20.361], [4.717, 7.63, 24.048], [9.963, 1.263, 24.339], [10.022, 0.939, 18.381], [2.892, 6.242, 22.126], [2.384, 6.069, 15.293], [6.442, 1.096, 22.266], [8.214, 10.353, 23.857], [8.224, 10.05, 21.694], [6.464, 5.14, 25.813], [3.078, 9.871, 18.778], [8.556, 8.809, 19.966], [6.311, 2.088, 18.446], [1.213, 10.355, 23.852], [10.12, 2.059, 20.216], [9.968, 7.951, 25.862], [1.318, 10.148, 21.707], [4.718, 9.1, 25.437], [1.213, 2.378, 24.045], [1.194, 4.859, 21.696], [8.224, 1.085, 20.332], [2.976, 0.994, 22.174], [4.664, 6.016, 19.972], [6.466, 6.513, 24.34], [4.715, 2.38, 24.047], [9.964, 6.514, 24.338], [6.465, 10.39, 25.815], [2.966, 10.392, 25.805], [10.12, 1.019, 22.08], [2.963, 2.702, 25.86], [6.425, 5.948, 22.211], [4.773, 10.081, 21.846], [3.138, 8.974, 21.48], [9.965, 2.701, 25.864], [9.853, 3.803, 21.521], [10.328, 0.835, 15.568], [9.078, 9.464, 14.603], [5.859, 4.541, 18.469], [10.182, 5.786, 14.694], [1.143, 10.125, 17.662], [0.974, 8.859, 19.928], [2.696, 3.652, 16.452], [6.451, 9.094, 21.635], [2.212, 7.794, 17.318], [8.766, 6.099, 19.907], [7.272, 10.164, 17.532], [7.323, 3.895, 16.938], [5.672, 5.866, 14.48], [7.917, 7.786, 15.441], [4.83, 3.4, 20.538], [7.879, 2.113, 11.848], [10.252, 1.825, 13.045], [9.261, 3.29, 18.735], [6.362, 1.133, 13.078], [9.378, 6.123, 17.292], [8.282, 1.781, 17.044], [6.515, 3.423, 14.307], [1.124, 5.016, 17.32], [2.84, 3.725, 21.877], [1.632, 4.988, 13.206], [3.435, 2.478, 18.328], [4.397, 7.125, 16.042], [3.117, 7.689, 19.513], [9.986, 6.292, 22.233], [7.982, 5.265, 15.326], [1.394, 0.974, 20.153], [9.875, 1.173, 10.411], [2.107, 7.115, 12.621], [7.784, 8.051, 17.834], [4.785, 0.787, 20.212], [4.93, 0.109, 17.852]]}, "structure_after_r2SCAN": {"cell_angstrom": [10.5, 10.5, 31.0], "elements": "Si Si Si O O O O O Si O O O O O O O O O Si O Si O O O Si O O O O O Si O Si O O Si Si O Si Si Si O O O Si O O O Si O O Si O Si Si O O O O O O O O Si O O O Si Si O Si Si Hf O O Hf Hf O Hf O O O O O O Hf O Hf O Hf Hf O O Hf Hf O O O O Hf O O Hf O O O O Hf Hf Hf O Hf O O O O O Hf O O O O O Hf O Hf Hf O Hf O O O Hf O Hf O O O O O Hf O O O O Th Th O Th O Th O O O O O O O O O O O Th O Th O O O Th O Th Th O Th O O O Th O Th", "tags": "101000110010010110110100101010110101100011110110011011010001100101011000122122212221121222221212122211121121112211112121112121221111222221211121111111111111111111111111111111111111", "positions_angstrom": [[5.223, 9.466, 10.57], [5.356, 6.507, 5.752], [5.498, 1.669, 9.09], [4.18, 5.397, 5.592], [1.628, 4.806, 5.52], [1.114, 8.47, 7.687], [4.135, 5.142, 9.992], [5.382, 4.353, 12.148], [8.049, 5.33, 5.964], [6.78, 2.412, 8.417], [1.466, 2.981, 14.657], [6.089, 2.103, 5.9], [2.906, 4.525, 7.816], [4.478, 0.895, 13.936], [0.042, 10.028, 5.888], [0.079, 4.562, 11.798], [4.074, 3.95, 14.442], [6.75, 5.894, 5.159], [2.908, 5.59, 9.031], [5.822, 9.583, 12.048], [1.043, 8.726, 6.094], [5.522, 8.144, 9.648], [2.514, 9.02, 5.535], [9.442, 9.755, 8.221], [0.657, 1.674, 9.394], [4.476, 9.098, 7.439], [3.587, 9.514, 10.567], [7.927, 3.803, 6.473], [3.108, 0.292, 16.085], [8.487, 1.21, 6.67], [0.289, 4.585, 10.215], [1.945, 0.909, 10.035], [0.017, 8.71, 8.844], [1.51, 5.647, 9.866], [3.513, 2.834, 5.879], [4.002, 10.187, 14.84], [2.058, 8.46, 13.27], [0.571, 7.324, 5.434], [4.574, 1.642, 6.252], [4.758, 7.742, 8.273], [4.297, 3.907, 11.019], [3.387, 8.827, 14.162], [5.867, 0.28, 9.819], [1.734, 9.799, 12.378], [0.358, 5.767, 5.873], [0.856, 3.234, 9.558], [0.868, 9.07, 10.15], [5.62, 6.753, 7.335], [9.351, 6.058, 8.399], [2.908, 3.644, 11.752], [9.332, 4.923, 9.538], [4.083, 9.208, 5.858], [4.896, 2.59, 10.278], [10.6, 2.128, 14.522], [9.804, 0.37, 7.092], [9.617, 7.428, 9.194], [4.896, 7.964, 5.133], [0.142, 5.61, 7.494], [4.504, 1.344, 7.857], [8.747, 10.292, 12.333], [9.411, 3.041, 15.149], [0.369, 1.413, 7.797], [4.37, 0.25, 5.434], [5.49, 4.342, 13.764], [9.456, 5.36, 5.138], [0.899, 8.324, 14.429], [3.315, 7.041, 8.439], [2.066, 9.964, 10.765], [9.304, 1.253, 11.805], [8.207, 6.273, 7.285], [3.06, 4.377, 6.192], [7.349, 2.369, 6.881], [4.726, 4.95, 21.606], [10.156, 4.978, 25.68], [6.66, 7.785, 25.735], [8.444, 5.002, 21.574], [1.41, 8.936, 25.304], [10.158, 10.228, 25.681], [8.407, 3.685, 25.309], [1.419, 3.414, 19.785], [1.408, 7.466, 23.914], [1.406, 4.941, 23.722], [3.157, 4.978, 25.675], [5.179, 8.16, 18.02], [6.778, 6.295, 16.968], [3.158, 1.102, 24.205], [4.382, 5.083, 17.171], [8.41, 8.935, 25.308], [6.655, 2.535, 25.736], [6.657, 1.099, 24.211], [1.408, 3.686, 25.303], [8.406, 2.214, 23.922], [7.424, 3.754, 20.457], [3.159, 6.352, 24.205], [6.619, 1.939, 20.328], [4.916, 10.191, 23.723], [10.248, 8.622, 16.8], [3.159, 7.788, 25.731], [4.913, 4.942, 23.724], [4.908, 3.686, 25.306], [10.196, 8.862, 22.009], [1.17, 6.041, 19.916], [10.219, 7.533, 20.534], [8.409, 7.465, 23.919], [5.219, 9.421, 15.637], [7.795, 0.539, 14.857], [8.407, 4.938, 23.725], [0.856, 6.759, 16.053], [10.461, 4.874, 18.606], [3.169, 2.186, 20.22], [4.911, 7.466, 23.917], [10.156, 1.1, 24.208], [10.211, 0.905, 18.243], [3.084, 6.095, 22.008], [2.618, 6.062, 15.173], [6.621, 0.973, 22.13], [8.407, 10.189, 23.726], [8.414, 9.932, 21.545], [6.657, 4.976, 25.682], [3.248, 9.766, 18.693], [8.758, 8.707, 19.843], [6.458, 2.067, 18.291], [1.406, 10.191, 23.721], [10.284, 1.958, 20.095], [10.161, 7.787, 25.732], [1.506, 10.006, 21.572], [4.912, 8.936, 25.306], [1.406, 2.215, 23.914], [1.388, 4.722, 21.563], [8.399, 0.984, 20.197], [3.17, 0.854, 22.051], [4.889, 5.917, 19.87], [6.659, 6.349, 24.209], [4.909, 2.216, 23.916], [10.157, 6.35, 24.207], [6.658, 10.226, 25.684], [3.159, 10.228, 25.674], [10.281, 0.874, 21.959], [3.156, 2.538, 25.729], [6.622, 5.813, 22.1], [4.964, 9.958, 21.712], [3.341, 8.841, 21.349], [10.158, 2.537, 25.733], [10.048, 3.672, 21.426], [10.566, 0.764, 15.472], [9.336, 9.456, 14.355], [6.225, 4.591, 18.382], [10.416, 5.726, 14.576], [1.338, 10.068, 17.563], [1.162, 8.735, 19.841], [2.952, 3.534, 16.35], [6.637, 8.97, 21.512], [2.347, 7.707, 17.245], [8.933, 5.97, 19.782], [7.386, 10.137, 17.49], [7.574, 3.845, 16.786], [5.936, 5.82, 14.355], [8.208, 7.786, 15.242], [4.996, 3.286, 20.37], [8.015, 2.192, 11.824], [10.39, 1.671, 12.978], [9.428, 3.236, 18.636], [6.525, 1.072, 12.985], [9.624, 6.077, 17.168], [8.456, 1.701, 16.918], [6.699, 3.353, 14.157], [1.345, 4.883, 17.17], [3.026, 3.586, 21.749], [1.787, 4.977, 13.117], [3.488, 2.199, 18.177], [4.632, 7.051, 15.887], [3.304, 7.556, 19.366], [10.185, 6.162, 22.109], [8.247, 5.187, 15.151], [1.547, 0.852, 20.052], [9.93, 1.176, 10.332], [2.256, 7.105, 12.482], [8.088, 8.048, 17.612], [4.971, 0.662, 20.076], [5.072, 0.027, 17.732]]}, "run_times": ["melt and quench of 2 cells with the learned potential PET-MAD, 64 runs (180 atoms): 2,198 to 5,347 s each on 4 vCPUs (AMD EPYC, Intel Xeon).", "r²SCAN relaxation, 127 runs (180 atoms): 214 to 1,680 s each on 16 vCPUs (AMD EPYC, Intel Xeon).", "HSE06 single point, 4 runs (180 atoms): 546 to 1,137 s each on 16 vCPUs (AMD EPYC, Intel Xeon)."]}